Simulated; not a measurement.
{"material": "amorphous Al₂Ti₂O₇ on SiGe", "family": "amorphous insulators on silicon, germanium and other cubic channels", "design": {"channel": "SiGe", "host": "Al", "guest": "Ti", "share": 0.5, "nitrogen": 0}, "what": "one periodic stack of amorphous Al₂Ti₂O₇ and SiGe(001), with two interfaces", "formula": "Al24Ti24Ge44O100Si44", "method": "A stack is periodic, with two abrupt interfaces on SiGe(001), and has no native oxide, interlayer, hydrogen or fixed charge. The insulator has just enough extra anions to take the electrons of the faces' cut bonds. The channel is an unstrained, ordered cell of eight atoms, and not a random alloy. The insulator was melted and quenched between the faces by the learned potential PET-MAD, with every mass set to 25 u, under restraints that keep the channel whole, its back bonds free of anions, the anions apart and the film unpolarised. Then r²SCAN relaxed it for up to about eight steps at one k-point, with the channel's inner planes held, and lined up the two sides by the potentials at their atoms. The insulator's edges are medians over 6 cells of the glass alone, which PET-MAD quenched and r²SCAN relaxed. They are from PBE0 with 1/ε∞ of exact exchange, in one snapshot of PET-MAD's zero-point and 300 K vibrations. The channel's edges are HSE06's at r²SCAN's lattice, with the valence edge raised as spin–orbit coupling raises r²SCAN's. The code is our DFT code, but for the channel's lattice and spin–orbit shift and the glass's ε∞, which are VASP's.", "check_against_measurements": {"summary": "This method failed its check, against internal photoemission from one group on 12 channels and photoemission from seven groups on silicon. Between channels, a change in the insulator's conduction edge over the channel's valence edge was 0.68 eV off (root mean square), where 0.5 was allowed and predicting no change gives 0.70. A change of insulator was 0.69 eV off for electrons, against 0.64, and 0.87 for holes, against 0.92. Without silica, both were about twice as far off as predicting no change. Against internal photoemission, the conduction edges of insulators other than silica lay 0.5 eV too low on silicon, on average, and 0.5 eV too high on germanium. Barriers for holes were 0.7 eV too high on average, and Al₂O₃'s and HfO₂'s on silicon 0.9 to 2.3 eV too high. Nine of the alloy channels weren't compared, SiGe among them. The channel's gap, which the barrier for electrons subtracts, is unchecked, as are the density, the permittivity and the bonds.", "properties": {}}, "caveats": ["The potential feels no long-range field, and it sets where the ions near the interface end up, and so the interface's dipole. Melting eight pairs again in r²SCAN moved their mean barriers by up to 0.7 eV, and the standard errors leave that out.", "A stack has a gap if r²SCAN gives it over 0.3 eV at its one k-point. The others are averaged in, and the mean is unsound if they are the majority.", "By our own rule, a cell is partly crystallised if its cations' strongest Bragg peak is over half a perfect crystal's. Glassy ones have 0.15 to 0.4 of it, and some lie between.", "The hybrid's gaps of these glasses can miss those of real films by about 2 eV either way. Silica's is 9.9 eV against a measured 8.9 (Afanas'ev and Stesmans, 2000)."], "this_stack": {"electron_barrier_ev": 0.958, "hole_barrier_ev": 3.731, "r2scan_gap_at_one_k_point_ev": 0.435}, "mean_of_all_stacks": {"electron_barrier_ev": 1.035, "hole_barrier_ev": 3.654, "percent_with_a_gap": 80.0}, "partly_crystallised": false, "strongest_bragg_peak_of_the_cations": 0.228, "mean_atom_of_the_channel_faces": {"bonds_to_insulator_anions": 2.0, "bonds_to_insulator_cations": 0.0, "bonds_along_the_face": 0.0, "share_with_under_four_bonds": 0.062}, "largest_force_left_ev_angstrom": 0.097, "quench_ps": 14.7, "structure_from_learned_potential": {"lattice_angstrom": [[11.106, 0.0, 0.0], [0.0, 11.106, 0.0], [0.0, 0.0, 30.879]], "sites_fractional": [["Si", 0.9698, 0.9811, 0.4493], ["Ge", 0.2642, 0.271, 0.4523], ["Si", 0.9753, 0.4667, 0.4481], ["Ge", 0.268, 0.7497, 0.4489], ["Si", 0.4767, 0.963, 0.4559], ["Ge", 0.7586, 0.2596, 0.4476], ["Si", 0.4743, 0.4863, 0.4508], ["Ge", 0.7654, 0.7719, 0.4436], ["Si", 0.1184, 0.369, 0.4038], ["Ge", 0.3816, 0.1191, 0.411], ["Si", 0.1178, 0.8717, 0.4085], ["Ge", 0.3818, 0.6214, 0.4012], ["Si", 0.6155, 0.3782, 0.406], ["Ge", 0.876, 0.1212, 0.402], ["Si", 0.6148, 0.879, 0.4035], ["Ge", 0.882, 0.6195, 0.4046], ["Si", 0.0026, 0.2463, 0.3586], ["Ge", 0.2458, 0.0008, 0.3634], ["Si", 0.0044, 0.7481, 0.3605], ["Ge", 0.2434, 0.4987, 0.3598], ["Si", 0.5005, 0.2453, 0.3621], ["Ge", 0.7418, 0.001, 0.3589], ["Si", 0.5036, 0.7489, 0.3585], ["Ge", 0.7444, 0.5012, 0.3607], ["Si", 0.1223, 0.125, 0.3147], ["Ge", 0.3778, 0.375, 0.3147], ["Si", 0.1223, 0.625, 0.3147], ["Ge", 0.3778, 0.875, 0.3147], ["Si", 0.6223, 0.125, 0.3147], ["Ge", 0.8778, 0.375, 0.3147], ["Si", 0.6223, 0.625, 0.3147], ["Ge", 0.8778, 0.875, 0.3147], ["Si", 0.0027, 0.0, 0.2697], ["Ge", 0.2472, 0.25, 0.2697], ["Si", 0.0027, 0.5, 0.2697], ["Ge", 0.2472, 0.75, 0.2697], ["Si", 0.5027, 0.0, 0.2697], ["Ge", 0.7472, 0.25, 0.2697], ["Si", 0.5027, 0.5, 0.2697], ["Ge", 0.7472, 0.75, 0.2697], ["Si", 0.1223, 0.375, 0.2248], ["Ge", 0.3778, 0.125, 0.2248], ["Si", 0.1223, 0.875, 0.2248], ["Ge", 0.3778, 0.625, 0.2248], ["Si", 0.6223, 0.375, 0.2248], ["Ge", 0.8778, 0.125, 0.2248], ["Si", 0.6223, 0.875, 0.2248], ["Ge", 0.8778, 0.625, 0.2248], ["Si", 0.0027, 0.25, 0.1798], ["Ge", 0.2472, 0.0, 0.1798], ["Si", 0.0027, 0.75, 0.1798], ["Ge", 0.2472, 0.5, 0.1798], ["Si", 0.5027, 0.25, 0.1798], ["Ge", 0.7472, 0.0, 0.1798], ["Si", 0.5027, 0.75, 0.1798], ["Ge", 0.7472, 0.5, 0.1798], ["Si", 0.1223, 0.125, 0.1349], ["Ge", 0.3778, 0.375, 0.1349], ["Si", 0.1223, 0.625, 0.1349], ["Ge", 0.3778, 0.875, 0.1349], ["Si", 0.6223, 0.125, 0.1349], ["Ge", 0.8778, 0.375, 0.1349], ["Si", 0.6223, 0.625, 0.1349], ["Ge", 0.8778, 0.875, 0.1349], ["Si", 0.0027, 0.0034, 0.0902], ["Ge", 0.2478, 0.2466, 0.092], ["Si", 0.002, 0.5015, 0.0889], ["Ge", 0.2518, 0.7497, 0.0863], ["Si", 0.5068, 0.9961, 0.0898], ["Ge", 0.7468, 0.2507, 0.0872], ["Si", 0.506, 0.5024, 0.0866], ["Ge", 0.7498, 0.7456, 0.0912], ["Si", 0.1249, 0.3708, 0.0482], ["Ge", 0.376, 0.1226, 0.0473], ["Si", 0.123, 0.8842, 0.0445], ["Ge", 0.395, 0.6377, 0.0385], ["Si", 0.6211, 0.372, 0.0391], ["Ge", 0.8848, 0.1293, 0.0433], ["Si", 0.6095, 0.8509, 0.0476], ["Ge", 0.8779, 0.6263, 0.0427], ["Si", 0.0167, 0.251, 0.9983], ["Ge", 0.224, 0.0343, 0.997], ["Si", 0.9973, 0.7668, 0.0014], ["Ge", 0.2793, 0.4702, 0.0052], ["Si", 0.4805, 0.2499, 0.9994], ["Ge", 0.7687, 0.9608, 0.0118], ["Si", 0.4894, 0.7054, 0.9695], ["Ge", 0.7271, 0.5267, 0.9927], ["O", 0.5916, 0.9319, 0.6371], ["O", 0.0569, 0.3689, 0.6405], ["O", 0.6021, 0.8086, 0.564], ["O", 0.601, 0.0305, 0.7206], ["O", 0.4127, 0.19, 0.6895], ["O", 0.952, 0.4604, 0.5783], ["O", 0.0304, 0.2163, 0.5685], ["Ti", 0.8582, 0.0252, 0.7134], ["O", 0.2503, 0.6633, 0.4955], ["O", 0.3882, 0.949, 0.6843], ["Ti", 0.3619, 0.8133, 0.7109], ["O", 0.7153, 0.5544, 0.8524], ["O", 0.7188, 0.7254, 0.6685], ["O", 0.2435, 0.0849, 0.7554], ["Al", 0.3439, 0.6215, 0.8819], ["Al", 0.7221, 0.1317, 0.6199], ["Al", 0.4289, 0.2505, 0.6347], ["O", 0.4665, 0.9699, 0.7926], ["Ti", 0.0115, 0.5499, 0.7571], ["O", 0.9536, 0.5942, 0.896], ["O", 0.7223, 0.3239, 0.6986], ["O", 0.6923, 0.0617, 0.5702], ["O", 0.5725, 0.9804, 0.8841], ["O", 0.5379, 0.0009, 0.5012], ["Ti", 0.6014, 0.6454, 0.8178], ["Al", 0.8314, 0.5565, 0.587], ["O", 0.9795, 0.2151, 0.7087], ["Ti", 0.2595, 0.0233, 0.6061], ["Ti", 0.3675, 0.5399, 0.7593], ["Al", 0.2323, 0.3831, 0.9152], ["O", 0.2811, 0.6043, 0.8015], ["O", 0.1941, 0.2689, 0.7124], ["O", 0.7811, 0.5084, 0.639], ["O", 0.8845, 0.5856, 0.7973], ["O", 0.2946, 0.2391, 0.9135], ["O", 0.322, 0.3825, 0.7704], ["O", 0.0242, 0.9843, 0.7172], ["O", 0.7932, 0.3378, 0.7884], ["Al", 0.9424, 0.429, 0.9167], ["Ti", 0.5624, 0.9737, 0.5604], ["O", 0.7922, 0.2752, 0.6139], ["O", 0.7237, 0.9821, 0.9549], ["Al", 0.0664, 0.7091, 0.9063], ["O", 0.9786, 0.927, 0.5609], ["O", 0.2178, 0.2427, 0.5042], ["O", 0.4774, 0.7284, 0.662], ["O", 0.3008, 0.2216, 0.6028], ["O", 0.8896, 0.8605, 0.981], ["O", 0.6203, 0.6384, 0.9728], ["O", 0.6366, 0.214, 0.8453], ["Al", 0.197, 0.2663, 0.5594], ["O", 0.3011, 0.4662, 0.8719], ["O", 0.1148, 0.1508, 0.9815], ["O", 0.5032, 0.8518, 0.9623], ["O", 0.4025, 0.6509, 0.9335], ["O", 0.0814, 0.1048, 0.8855], ["Ti", 0.8604, 0.7513, 0.7692], ["O", 0.8278, 0.989, 0.8793], ["O", 0.6788, 0.0243, 0.8105], ["O", 0.169, 0.8755, 0.6126], ["O", 0.7547, 0.777, 0.8999], ["O", 0.3455, 0.0666, 0.8486], ["O", 0.1899, 0.0624, 0.5574], ["Ti", 0.2187, 0.408, 0.8198], ["O", 0.5163, 0.5522, 0.4947], ["O", 0.7153, 0.6583, 0.7562], ["O", 0.1642, 0.2621, 0.8277], ["O", 0.3736, 0.8641, 0.4658], ["O", 0.2689, 0.5544, 0.6351], ["Ti", 0.6747, 0.3948, 0.6523], ["O", 0.8712, 0.7034, 0.6011], ["Ti", 0.773, 0.1778, 0.8134], ["Al", 0.2972, 0.9841, 0.7981], ["Al", 0.1913, 0.6263, 0.6813], ["O", 0.0429, 0.523, 0.4881], ["O", 0.57, 0.1664, 0.6364], ["Al", 0.8508, 0.8892, 0.9236], ["O", 0.1902, 0.4361, 0.559], ["O", 0.1406, 0.51, 0.7167], ["O", 0.8704, 0.8815, 0.4638], ["Al", 0.1558, 0.5661, 0.5228], ["Ti", 0.6024, 0.7778, 0.626], ["O", 0.6889, 0.7248, 0.4899], ["Ti", 0.2443, 0.0987, 0.8963], ["Ti", 0.3383, 0.2204, 0.7416], ["O", 0.8873, 0.3603, 0.8659], ["O", 0.8053, 0.0585, 0.6611], ["O", 0.2773, 0.9997, 0.9439], ["O", 0.1995, 0.7008, 0.8731], ["Ti", 0.514, 0.1079, 0.8283], ["O", 0.667, 0.7995, 0.8165], ["O", 0.8682, 0.3745, 0.4605], ["O", 0.157, 0.9226, 0.8267], ["O", 0.2944, 0.8359, 0.7696], ["O", 0.3423, 0.6244, 0.7101], ["Al", 0.9443, 0.3145, 0.602], ["Al", 0.0268, 0.2474, 0.8601], ["O", 0.7917, 0.5059, 0.939], ["O", 0.1706, 0.0549, 0.6616], ["Ti", 0.987, 0.9693, 0.8488], ["Al", 0.0689, 0.3618, 0.698], ["Al", 0.7022, 0.9103, 0.8562], ["O", 0.4553, 0.1989, 0.7849], ["O", 0.0963, 0.6528, 0.5668], ["Al", 0.8915, 0.7037, 0.6614], ["O", 0.1989, 0.7867, 0.6908], ["O", 0.8021, 0.1412, 0.7526], ["Al", 0.5162, 0.0454, 0.6733], ["Al", 0.8453, 0.2931, 0.7337], ["O", 0.3888, 0.3565, 0.9843], ["O", 0.5246, 0.7919, 0.7384], ["O", 0.924, 0.6853, 0.7193], ["O", 0.9674, 0.8451, 0.6507], ["Ti", 0.6096, 0.9273, 0.7627], ["Ti", 0.1894, 0.7572, 0.8096], ["O", 0.4146, 0.9986, 0.5878], ["O", 0.493, 0.3933, 0.6279], ["O", 0.0837, 0.3638, 0.8973], ["O", 0.9971, 0.8534, 0.898], ["O", 0.0161, 0.064, 0.4879], ["Ti", 0.0216, 0.8018, 0.592], ["O", 0.5692, 0.5226, 0.6831], ["O", 0.5236, 0.5605, 0.7722], ["O", 0.3716, 0.3894, 0.4624], ["O", 0.9449, 0.3341, 0.9647], ["O", 0.9314, 0.141, 0.829], ["O", 0.5258, 0.1488, 0.9638], ["O", 0.074, 0.7097, 0.9629], ["O", 0.9373, 0.4261, 0.7264], ["Al", 0.118, 0.1215, 0.712], ["O", 0.7853, 0.8862, 0.7398], ["Al", 0.1043, 0.9062, 0.6703], ["Ti", 0.4426, 0.5574, 0.6384], ["Al", 0.8262, 0.4563, 0.825], ["O", 0.0653, 0.7134, 0.7797], ["Ti", 0.56, 0.9951, 0.9415], ["Ti", 0.6123, 0.663, 0.7124], ["Ti", 0.105, 0.5161, 0.6066], ["Al", 0.0372, 0.0669, 0.5433], ["O", 0.2091, 0.4893, 0.9552], ["O", 0.5204, 0.6189, 0.5935], ["O", 0.9152, 0.8717, 0.8113], ["O", 0.0778, 0.4675, 0.8026], ["O", 0.0478, 0.6228, 0.6494], ["O", 0.475, 0.6618, 0.8509], ["Al", 0.7914, 0.6233, 0.8981], ["O", 0.72, 0.5463, 0.5487], ["Ti", 0.6078, 0.6452, 0.5317]]}, "structure_after_r2scan": {"lattice_angstrom": [[11.106, 0.0, 0.0], [0.0, 11.106, 0.0], [0.0, 0.0, 30.879]], "sites_fractional": [["Si", 0.9717, 0.9815, 0.4501], ["Ge", 0.2631, 0.2746, 0.4533], ["Si", 0.9788, 0.4735, 0.4482], ["Ge", 0.267, 0.7567, 0.4491], ["Si", 0.4755, 0.9668, 0.4546], ["Ge", 0.7725, 0.2801, 0.4349], ["Si", 0.4691, 0.4909, 0.4517], ["Ge", 0.7622, 0.7776, 0.4447], ["Si", 0.1196, 0.3716, 0.405], ["Ge", 0.3788, 0.1234, 0.4118], ["Si", 0.1176, 0.8736, 0.4087], ["Ge", 0.3795, 0.6263, 0.402], ["Si", 0.6063, 0.3831, 0.4058], ["Ge", 0.8806, 0.1192, 0.4006], ["Si", 0.6143, 0.88, 0.4039], ["Ge", 0.8793, 0.6249, 0.4066], ["Si", 0.0059, 0.2501, 0.3582], ["Ge", 0.2462, 0.0011, 0.3632], ["Si", 0.0038, 0.7491, 0.3607], ["Ge", 0.2445, 0.4992, 0.3597], ["Si", 0.4986, 0.2447, 0.3615], ["Ge", 0.741, 0.0, 0.3583], ["Si", 0.5041, 0.7499, 0.3585], ["Ge", 0.7468, 0.5023, 0.3611], ["Si", 0.1223, 0.125, 0.3147], ["Ge", 0.3778, 0.375, 0.3147], ["Si", 0.1223, 0.625, 0.3147], ["Ge", 0.3778, 0.875, 0.3147], ["Si", 0.6223, 0.125, 0.3147], ["Ge", 0.8778, 0.375, 0.3147], ["Si", 0.6223, 0.625, 0.3147], ["Ge", 0.8778, 0.875, 0.3147], ["Si", 0.0027, 0.0, 0.2697], ["Ge", 0.2472, 0.25, 0.2697], ["Si", 0.0027, 0.5, 0.2697], ["Ge", 0.2472, 0.75, 0.2697], ["Si", 0.5027, 0.0, 0.2697], ["Ge", 0.7472, 0.25, 0.2697], ["Si", 0.5027, 0.5, 0.2697], ["Ge", 0.7472, 0.75, 0.2697], ["Si", 0.1223, 0.375, 0.2248], ["Ge", 0.3778, 0.125, 0.2248], ["Si", 0.1223, 0.875, 0.2248], ["Ge", 0.3778, 0.625, 0.2248], ["Si", 0.6223, 0.375, 0.2248], ["Ge", 0.8778, 0.125, 0.2248], ["Si", 0.6223, 0.875, 0.2248], ["Ge", 0.8778, 0.625, 0.2248], ["Si", 0.0027, 0.25, 0.1798], ["Ge", 0.2472, 0.0, 0.1798], ["Si", 0.0027, 0.75, 0.1798], ["Ge", 0.2472, 0.5, 0.1798], ["Si", 0.5027, 0.25, 0.1798], ["Ge", 0.7472, 0.0, 0.1798], ["Si", 0.5027, 0.75, 0.1798], ["Ge", 0.7472, 0.5, 0.1798], ["Si", 0.1223, 0.125, 0.1349], ["Ge", 0.3778, 0.375, 0.1349], ["Si", 0.1223, 0.625, 0.1349], ["Ge", 0.3778, 0.875, 0.1349], ["Si", 0.6223, 0.125, 0.1349], ["Ge", 0.8778, 0.375, 0.1349], ["Si", 0.6223, 0.625, 0.1349], ["Ge", 0.8778, 0.875, 0.1349], ["Si", 0.0011, 0.0044, 0.0906], ["Ge", 0.2478, 0.2461, 0.0925], ["Si", 0.0017, 0.5003, 0.0895], ["Ge", 0.2524, 0.7492, 0.0869], ["Si", 0.5079, 0.9956, 0.0904], ["Ge", 0.7467, 0.2504, 0.0876], ["Si", 0.5053, 0.5024, 0.0864], ["Ge", 0.7496, 0.747, 0.0915], ["Si", 0.1232, 0.369, 0.0487], ["Ge", 0.3759, 0.1209, 0.0477], ["Si", 0.1223, 0.8827, 0.0457], ["Ge", 0.3914, 0.6351, 0.0382], ["Si", 0.6196, 0.3694, 0.039], ["Ge", 0.8814, 0.128, 0.0427], ["Si", 0.6055, 0.8475, 0.0475], ["Ge", 0.8767, 0.6243, 0.0431], ["Si", 0.0176, 0.2474, 0.9999], ["Ge", 0.2229, 0.0314, 0.999], ["Si", 0.9957, 0.7657, 0.0034], ["Ge", 0.2749, 0.4679, 0.0059], ["Si", 0.4766, 0.2489, 0.9994], ["Ge", 0.7642, 0.958, 0.0137], ["Si", 0.4889, 0.7018, 0.9713], ["Ge", 0.7256, 0.524, 0.9941], ["O", 0.5975, 0.9336, 0.6422], ["O", 0.0619, 0.3723, 0.6413], ["O", 0.5965, 0.8126, 0.5667], ["O", 0.6022, 0.0341, 0.7233], ["O", 0.4133, 0.1865, 0.6892], ["O", 0.9525, 0.4626, 0.5807], ["O", 0.0412, 0.2183, 0.5699], ["Ti", 0.8612, 0.0217, 0.7147], ["O", 0.2475, 0.6728, 0.4965], ["O", 0.3926, 0.9485, 0.6876], ["Ti", 0.3641, 0.8131, 0.7137], ["O", 0.7163, 0.5509, 0.8534], ["O", 0.7219, 0.7223, 0.6706], ["O", 0.2453, 0.0853, 0.7563], ["Al", 0.3441, 0.6172, 0.8837], ["Al", 0.726, 0.1294, 0.6209], ["Al", 0.4289, 0.2477, 0.6345], ["O", 0.4686, 0.9666, 0.7945], ["Ti", 0.0133, 0.5514, 0.7582], ["O", 0.9535, 0.5912, 0.8974], ["O", 0.7241, 0.3244, 0.6997], ["O", 0.6897, 0.0599, 0.5715], ["O", 0.5728, 0.9793, 0.8839], ["O", 0.5363, 0.0074, 0.5004], ["Ti", 0.6013, 0.6423, 0.8192], ["Al", 0.8299, 0.5589, 0.5874], ["O", 0.985, 0.22, 0.7095], ["Ti", 0.2607, 0.0261, 0.606], ["Ti", 0.3651, 0.5376, 0.761], ["Al", 0.2328, 0.3799, 0.917], ["O", 0.2819, 0.6045, 0.8031], ["O", 0.1992, 0.2712, 0.7127], ["O", 0.7664, 0.5016, 0.6355], ["O", 0.8864, 0.5852, 0.7988], ["O", 0.2901, 0.234, 0.9141], ["O", 0.3209, 0.3797, 0.7735], ["O", 0.0281, 0.9871, 0.7184], ["O", 0.7987, 0.3376, 0.7887], ["Al", 0.9443, 0.4262, 0.9178], ["Ti", 0.5599, 0.9764, 0.5587], ["O", 0.8002, 0.2691, 0.6142], ["O", 0.7208, 0.979, 0.9558], ["Al", 0.0661, 0.7055, 0.9082], ["O", 0.978, 0.9342, 0.5635], ["O", 0.2207, 0.2417, 0.506], ["O", 0.4805, 0.7285, 0.662], ["O", 0.2999, 0.2218, 0.6022], ["O", 0.8879, 0.8588, 0.9827], ["O", 0.6214, 0.6356, 0.9723], ["O", 0.6378, 0.2127, 0.8446], ["Al", 0.2003, 0.2796, 0.5598], ["O", 0.3019, 0.4622, 0.8732], ["O", 0.1157, 0.1476, 0.9827], ["O", 0.5011, 0.8483, 0.9611], ["O", 0.4031, 0.6455, 0.9348], ["O", 0.0794, 0.1013, 0.8866], ["Ti", 0.8596, 0.7505, 0.7719], ["O", 0.8283, 0.9854, 0.8812], ["O", 0.6825, 0.0212, 0.8114], ["O", 0.1686, 0.8748, 0.6145], ["O", 0.755, 0.7738, 0.9009], ["O", 0.3467, 0.0661, 0.8495], ["O", 0.1956, 0.0469, 0.5559], ["Ti", 0.2145, 0.4012, 0.8224], ["O", 0.518, 0.5551, 0.495], ["O", 0.7156, 0.6547, 0.7573], ["O", 0.1586, 0.255, 0.8263], ["O", 0.3727, 0.8694, 0.4669], ["O", 0.2695, 0.5585, 0.6362], ["Ti", 0.6678, 0.388, 0.6529], ["O", 0.8723, 0.7035, 0.6043], ["Ti", 0.774, 0.1775, 0.8131], ["Al", 0.2977, 0.9846, 0.7995], ["Al", 0.1954, 0.6285, 0.683], ["O", 0.0427, 0.5245, 0.49], ["O", 0.5761, 0.171, 0.6385], ["Al", 0.8486, 0.8859, 0.9259], ["O", 0.1925, 0.4453, 0.5597], ["O", 0.1453, 0.512, 0.7187], ["O", 0.8692, 0.8859, 0.4647], ["Al", 0.1554, 0.574, 0.5235], ["Ti", 0.6061, 0.7831, 0.6282], ["O", 0.6795, 0.7426, 0.4915], ["Ti", 0.2434, 0.0922, 0.8978], ["Ti", 0.3408, 0.2196, 0.7426], ["O", 0.8874, 0.3577, 0.8671], ["O", 0.8083, 0.057, 0.6626], ["O", 0.2747, 0.9958, 0.9452], ["O", 0.2001, 0.6982, 0.8751], ["Ti", 0.5155, 0.1037, 0.8294], ["O", 0.67, 0.7962, 0.8175], ["O", 0.869, 0.3805, 0.4622], ["O", 0.159, 0.9214, 0.8288], ["O", 0.2967, 0.8364, 0.7719], ["O", 0.3458, 0.6262, 0.7119], ["Al", 0.9493, 0.3146, 0.6031], ["Al", 0.0253, 0.2437, 0.8612], ["O", 0.7925, 0.5015, 0.9405], ["O", 0.1727, 0.0568, 0.6619], ["Ti", 0.9858, 0.9674, 0.8519], ["Al", 0.0732, 0.3645, 0.699], ["Al", 0.7029, 0.9066, 0.8578], ["O", 0.4564, 0.1947, 0.7851], ["O", 0.0939, 0.6577, 0.5681], ["Al", 0.8943, 0.709, 0.6638], ["O", 0.201, 0.788, 0.6929], ["O", 0.8075, 0.1406, 0.7529], ["Al", 0.5181, 0.0488, 0.6757], ["Al", 0.8491, 0.2941, 0.7337], ["O", 0.3838, 0.3541, 0.9832], ["O", 0.5271, 0.7903, 0.7396], ["O", 0.9257, 0.6874, 0.7214], ["O", 0.969, 0.8487, 0.6529], ["Ti", 0.612, 0.9264, 0.7639], ["Ti", 0.1913, 0.7571, 0.812], ["O", 0.4203, 0.0053, 0.5917], ["O", 0.4894, 0.3913, 0.6289], ["O", 0.0863, 0.3629, 0.8958], ["O", 0.9962, 0.8502, 0.8994], ["O", 0.0155, 0.0666, 0.4885], ["Ti", 0.0219, 0.8077, 0.5935], ["O", 0.5667, 0.52, 0.6842], ["O", 0.5215, 0.5585, 0.7741], ["O", 0.367, 0.3953, 0.465], ["O", 0.9507, 0.3286, 0.9641], ["O", 0.929, 0.1376, 0.8307], ["O", 0.5223, 0.147, 0.9636], ["O", 0.0719, 0.7094, 0.9645], ["O", 0.9399, 0.4295, 0.7264], ["Al", 0.1207, 0.1243, 0.7123], ["O", 0.786, 0.8856, 0.7411], ["Al", 0.1085, 0.908, 0.6715], ["Ti", 0.445, 0.5589, 0.6382], ["Al", 0.8286, 0.4549, 0.8263], ["O", 0.0678, 0.7132, 0.7819], ["Ti", 0.5582, 0.9925, 0.9419], ["Ti", 0.6131, 0.6598, 0.7134], ["Ti", 0.1049, 0.522, 0.6082], ["Al", 0.0438, 0.0698, 0.5433], ["O", 0.2037, 0.4876, 0.9557], ["O", 0.523, 0.6146, 0.5931], ["O", 0.916, 0.8702, 0.8126], ["O", 0.0773, 0.4655, 0.8034], ["O", 0.0502, 0.6251, 0.6519], ["O", 0.4752, 0.6592, 0.8524], ["Al", 0.7902, 0.6192, 0.9002], ["O", 0.7278, 0.5584, 0.5457], ["Ti", 0.607, 0.6508, 0.5319]]}, "definitions": "The barrier for holes is the channel's valence edge less the insulator's, and that for electrons is the insulator's conduction edge less the channel's. By our own rule, the glass's valence edge passes over one filled level for every 20 anions, which in oxides usually puts it 0.2 to 0.7 eV under the highest, and with nitrogen can put it further. Its conduction edge passes over up to as many empty levels that are spread over fewer than ten atoms.", "run_times": ["r²SCAN and HSE06 on the channel's crystal in our DFT code (8 atoms): 40 s on 16 vCPUs (AMD EPYC).", "melt, quench and vibrations of the glass with PET-MAD, 6 runs (110 atoms): 818 to 1,363 s each on 4 vCPUs (Intel Xeon).", "r²SCAN relaxation of the glass in our DFT code, 6 runs (110 atoms): 114 to 442 s each on 16 vCPUs (AMD EPYC, Intel Xeon).", "levels of the glass in our DFT code, once with HSE06 and twice with dielectric-dependent PBE0, 6 runs (110 atoms): 258 to 387 s each on 16 vCPUs (AMD EPYC, Intel Xeon).", "melt and quench of the insulator on the channel with PET-MAD, 10 runs (236 atoms): 1,101 to 1,605 s each on 16 vCPUs (AMD EPYC).", "r²SCAN relaxation of the stack in our DFT code, 10 runs (236 atoms): 175 to 924 s each on 16 vCPUs (AMD EPYC, Intel Xeon)."]}